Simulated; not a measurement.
{"material": "amorphous Si₇₄Ba₁₇Al₉ oxynitride with 44% N", "family": "silicate glasses and oxynitrides", "design": {"base": "Si", "second": "Al", "second_percent": 9, "third": "Ba", "third_percent": 17, "fourth": null, "fourth_percent": 0, "nitrogen": 44}, "nominal_atomic_percent": {"Al": 3.65, "Ba": 6.9, "N": 26.14, "O": 33.26, "Si": 30.04}, "method": "One cell of this glass, which learned potentials quenched from the melt and DFT then relaxed. One cell's values scatter about the glass's. Springs kept the hot anions from pairing. So fast a quench leaves more disorder than a real glass has, and the composition may really crystallise or unmix. VASP then calculated the cells in r²SCAN+rVV10 at one k-point, without spin. A cell counts as relaxed if no force is over 0.15 eV/Å. A learned potential proposes how the ions follow a strain or a field, and directions in which it slides are pinned. That can leave one cell's modulus a fifth too high. The moduli are Voigt's averages, an upper bound. Neighbours are counted within 1.32 times the cation's usual distance to its three nearest anions, and their means are over the cations. The mean bond length averages each kind of bond's median. The formation energy is from the elements' crystals and molecules, whose runs had their own cutoff and k-meshes, with no correction. The electrons' responses are plain r²SCAN's. The spectrum is of independent electrons on a finer mesh, with the empty bands raised by HSE06's shift. Tauc's line is fitted where α is 30,000 to 200,000 per cm, and no gap is given where it ends well below the cells' lowest transitions. The index is at 633 nm, from ε∞ in a finite field, with that spectrum's dispersion.", "check_against_measurements": {"summary": "Against measurements on dense films and bulk glasses of oxides and oxynitrides, this method's mean error, and its root-mean-square error in a change, were: density 1% low and 5% (45 cases); Young's modulus 18% low and 21% (29 cases); index 1% high and 3% (34 cases); dielectric constant κ 3% low and 37% (76 cases); Tauc gap 13% low and 23% (31 cases, and 1 with no value). Over amorphous materials of all sorts, they were 1% high and 2% for 50 bond lengths, and 1% high and 13% for 53 coordination numbers. No formation energy or thermal conductivity was compared.", "properties": {"density": {"bar": "met", "least_change_taken_as_resolved": "12%"}, "Young's modulus": {"bar": "missed, with an error in a change of 21% (23% among films), against a bar of 11% and 64% for predicting no change", "least_change_taken_as_resolved": "26%"}, "refractive index": {"bar": "missed, with an error in a change of 4.1% among films, against a bar of 3.5% and 19% for predicting no change", "least_change_taken_as_resolved": "7%"}, "dielectric constant κ": {"bar": "missed, with an error in a change of 37% (45% among films), against a bar of 15% and 90% for predicting no change", "least_change_taken_as_resolved": "45%"}, "Tauc gap": {"bar": "missed, with an error in a change of 23%, against a bar of 9% and 39% for predicting no change", "least_change_taken_as_resolved": "26%"}, "mean bond length": {"bar": "missed, with an error in a change of 2.7% among films, against a bar of 2% and 22% for predicting no change", "least_change_taken_as_resolved": "4%"}, "mean coordination number": {"bar": "missed, with an error in a change of 13% (15% among films), against a bar of 10% and 69% for predicting no change", "least_change_taken_as_resolved": "17%"}}}, "atoms_in_the_cell": {"Al": 3, "Ba": 7, "N": 27, "O": 33, "Si": 31}, "density_g_per_cm3": 3.191, "youngs_modulus_gpa": 87.034, "mean_coordination": 4.463, "mean_bond_length_angstrom": 1.994, "formation_energy_ev_per_atom": -2.131, "bulk_modulus_gpa": 61.329, "shear_modulus_gpa": 34.442, "failures": [], "structure_from_the_learned_potential": {"cubic_cell_side_angstrom": 11.351, "positions_angstrom": {"Al": [[5.358, 7.858, 0.613], [5.567, 3.168, 8.031], [9.597, 4.435, 9.705]], "Ba": [[6.074, 3.822, 4.797], [2.425, 6.491, 5.001], [6.707, 10.602, 2.381], [3.505, 5.92, 9.335], [8.722, 0.24, 9.872], [6.79, 8.67, 6.19], [1.265, 3.305, 1.289]], "N": [[9.928, 5.7, 2.788], [8.984, 3.232, 1.997], [3.855, 10.651, 7.166], [5.111, 6.0, 0.383], [8.014, 5.839, 0.884], [10.417, 5.004, 11.332], [2.356, 5.65, 0.453], [1.035, 10.898, 6.738], [9.339, 1.53, 4.53], [10.363, 4.624, 8.027], [2.743, 1.828, 6.722], [6.251, 2.125, 2.591], [0.769, 7.211, 10.099], [0.444, 1.019, 11.188], [10.946, 3.483, 3.966], [3.925, 3.702, 1.657], [5.489, 8.29, 2.329], [11.344, 2.308, 6.538], [8.329, 6.473, 7.117], [2.245, 9.198, 8.993], [10.798, 10.548, 4.151], [0.163, 7.287, 1.213], [3.02, 10.939, 11.134], [6.633, 3.572, 0.525], [7.813, 5.045, 9.555], [6.983, 8.298, 11.151], [9.083, 4.154, 5.555]], "O": [[4.87, 1.412, 0.359], [10.747, 5.919, 5.534], [10.97, 1.294, 2.421], [2.669, 2.254, 10.516], [1.353, 10.897, 2.038], [7.034, 9.706, 8.724], [3.899, 3.7, 8.223], [6.18, 7.148, 8.673], [3.723, 6.224, 2.752], [5.41, 1.857, 6.851], [6.19, 5.526, 2.766], [1.633, 4.361, 7.269], [1.792, 0.443, 8.882], [6.192, 4.725, 7.476], [5.221, 6.977, 4.817], [10.927, 8.726, 6.174], [0.546, 9.713, 11.067], [10.525, 7.973, 3.815], [6.479, 2.569, 9.355], [8.013, 10.416, 4.586], [4.786, 8.808, 10.225], [9.012, 8.139, 1.706], [9.48, 7.479, 10.593], [0.504, 2.834, 9.175], [7.975, 0.953, 0.815], [1.63, 8.751, 4.404], [8.873, 2.892, 10.292], [9.648, 10.984, 6.608], [3.643, 4.247, 5.591], [2.834, 8.301, 0.229], [10.884, 9.558, 8.64], [4.428, 1.035, 9.07], [1.366, 1.027, 4.41]], "Si": [[10.944, 10.07, 7.063], [7.364, 3.559, 10.227], [1.286, 11.033, 0.387], [5.208, 6.914, 3.22], [9.559, 5.431, 6.715], [0.281, 3.552, 7.734], [2.348, 10.566, 7.861], [6.458, 5.259, 1.144], [10.295, 7.355, 2.395], [8.296, 7.465, 0.381], [0.107, 9.006, 4.627], [1.307, 1.144, 6.071], [10.139, 2.771, 5.423], [6.408, 8.544, 9.571], [7.566, 2.33, 1.526], [7.201, 5.831, 8.184], [0.507, 0.193, 3.277], [10.804, 6.658, 11.063], [9.363, 11.174, 4.931], [9.973, 2.356, 3.1], [1.272, 1.588, 9.878], [1.658, 7.148, 0.375], [3.798, 1.06, 10.55], [0.665, 8.891, 9.651], [3.018, 3.518, 6.845], [10.151, 4.967, 4.316], [5.168, 2.666, 1.386], [4.166, 0.914, 7.388], [3.245, 9.418, 10.413], [9.346, 4.853, 1.387], [3.755, 5.339, 1.328]]}}, "structure_relaxed_by_dft": {"cubic_cell_side_angstrom": 11.363, "positions_angstrom": {"Al": [[5.371, 7.866, 0.603], [5.548, 3.2, 8.026], [9.595, 4.404, 9.707]], "Ba": [[6.087, 3.869, 4.809], [2.635, 6.685, 5.195], [6.555, 10.673, 2.471], [3.51, 5.935, 9.375], [9.013, 0.194, 10.11], [7.027, 8.66, 6.204], [1.26, 3.317, 1.312]], "N": [[9.939, 5.7, 2.784], [8.99, 3.242, 1.995], [3.833, 10.678, 7.173], [5.109, 6.004, 0.394], [8.021, 5.837, 0.871], [10.421, 4.997, 11.33], [2.354, 5.67, 0.504], [1.033, 10.914, 6.734], [9.352, 1.53, 4.518], [10.369, 4.621, 8.039], [2.729, 1.844, 6.717], [6.241, 2.146, 2.611], [0.777, 7.207, 10.115], [0.412, 0.998, 11.188], [10.958, 3.485, 3.96], [3.921, 3.707, 1.65], [5.514, 8.284, 2.321], [11.339, 2.301, 6.545], [8.353, 6.468, 7.141], [2.247, 9.198, 8.982], [10.807, 10.555, 4.133], [0.141, 7.304, 1.202], [3.01, 10.943, 11.128], [6.642, 3.57, 0.537], [7.818, 5.025, 9.56], [6.988, 8.292, 11.141], [9.103, 4.16, 5.563]], "O": [[4.867, 1.41, 0.371], [10.753, 5.939, 5.54], [10.978, 1.291, 2.41], [2.652, 2.239, 10.551], [1.36, 10.91, 2.026], [7.082, 9.695, 8.712], [3.88, 3.726, 8.216], [6.179, 7.141, 8.682], [3.753, 6.217, 2.81], [5.394, 1.88, 6.856], [6.22, 5.527, 2.769], [1.616, 4.366, 7.27], [1.754, 0.444, 8.888], [6.191, 4.746, 7.47], [5.31, 6.991, 4.834], [10.964, 8.729, 6.154], [0.533, 9.722, 11.053], [10.446, 7.997, 3.816], [6.382, 2.622, 9.396], [8.02, 10.435, 4.549], [4.797, 8.821, 10.225], [9.012, 8.136, 1.683], [9.486, 7.472, 10.584], [0.5, 2.838, 9.192], [8.0, 0.929, 0.915], [1.593, 8.733, 4.297], [8.855, 2.859, 10.289], [9.654, 10.97, 6.577], [3.637, 4.286, 5.588], [2.833, 8.302, 0.206], [10.901, 9.541, 8.623], [4.395, 1.029, 9.075], [1.363, 1.024, 4.405]], "Si": [[10.958, 10.076, 7.044], [7.347, 3.547, 10.237], [1.284, 11.035, 0.376], [5.254, 6.92, 3.229], [9.578, 5.425, 6.724], [0.27, 3.549, 7.74], [2.331, 10.588, 7.87], [6.469, 5.262, 1.141], [10.287, 7.361, 2.393], [8.295, 7.463, 0.364], [0.078, 9.0, 4.587], [1.297, 1.15, 6.068], [10.15, 2.773, 5.414], [6.426, 8.551, 9.564], [7.567, 2.336, 1.56], [7.21, 5.829, 8.197], [0.507, 0.19, 3.268], [10.811, 6.651, 11.056], [9.373, 11.191, 4.904], [9.983, 2.359, 3.092], [1.258, 1.588, 9.894], [1.648, 7.16, 0.393], [3.799, 1.055, 10.567], [0.667, 8.88, 9.643], [3.002, 3.536, 6.832], [10.177, 4.975, 4.317], [5.17, 2.674, 1.393], [4.154, 0.927, 7.389], [3.252, 9.421, 10.404], [9.353, 4.854, 1.379], [3.761, 5.354, 1.367]]}}, "run_times": ["melt and quench on the learned potential PET-MAD-S 1.6 (with VASP's single points, to correct its pressure), 6 runs (101 atoms): 4,839 to 8,866 s each on 4 vCPUs (AMD EPYC, Intel Xeon).", "r²SCAN+rVV10 relaxation in VASP, 6 runs (101 atoms): 271 to 1,087 s each on 16 vCPUs (AMD EPYC, Intel Xeon).", "r²SCAN response to a field in VASP, 4 runs (101 atoms): 815 to 1,899 s each on 16 vCPUs (AMD EPYC, Intel Xeon).", "r²SCAN+rVV10 force constants in VASP, 4 runs (101 atoms): 440 to 686 s each on 16 vCPUs (AMD EPYC, Intel Xeon).", "r²SCAN+rVV10 elastic constants in VASP, 6 runs (101 atoms): 675 to 1,471 s each on 16 vCPUs (AMD EPYC, Intel Xeon).", "HSE06 levels in VASP, 4 runs (101 atoms): 148 to 551 s each on 16 vCPUs (AMD EPYC, Intel Xeon).", "r²SCAN optical spectrum in VASP, 4 runs (101 atoms): 484 to 884 s each on 16 vCPUs (AMD EPYC, Intel Xeon)."]}